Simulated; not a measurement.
{"formula": "RhP3O9", "space_group": "Cc", "property": "refractive index and optical absorption", "method": {"name": "r²SCAN by independent particles, moved to HSE06's gap, without excitons, local fields, phonons or spin–orbit coupling", "program": "dft", "known_error": "In our tests on 54 crystals with direct gaps over 1.2 eV, it missed the refractive index measured below the gap by 3% on average, while Abbe numbers were about a quarter too high, and absorption near the edge was often only half the measured."}, "notes": ["If this gap lies between the filled and the empty d levels of Rh, excitations within that shell can absorb light far below it.", "The onsets share the error of HSE06's gap. In our tests on 13 compounds of Ru, Rh or Os without moments, to which it gave under 2.3 eV, HSE06's gap was always wider than the measured one, by 0.35 eV on average.", "Coordinates of k are in the reciprocal axes of the conventional cell.", "The remaining notes are on the crystal's structure and ground state.", "A crystal with this formula and space group has been made, but this one began from another, predicted structure, and needn't have the same arrangement of atoms.", "In our tests on compounds of Rh, Ir, Pd, Pt or Au with oxygen or a halogen, the gap in r²SCAN was typically 30 to 50% narrower than HSE06's, which may itself be too wide."], "caution": "The crystal's structure or ground state is in some doubt; see the notes after the results.", "values": {"refractive_index_at_long_wavelengths": 1.74, "electronic_permittivity": 3.02, "refractive_index_at_589_nm": 1.76, "refractive_index_at_589_nm_by_polarisation": {"at 51° from a": 1.74, "along b": 1.75, "at 15° from c": 1.8}, "birefringence_at_long_wavelengths": 0.052, "birefringence_at_589_nm": 0.062, "abbe_number": 37, "onset_of_direct_absorption_at_1_per_μm_eV": 4.17, "onset_above_band_gap_eV": 0.07, "onset_of_direct_absorption_at_10_per_μm_eV": 4.37, "direct_absorption_at_589_nm_per_μm": 0, "efficiency_of_an_ideal_solar_cell_0.5_μm_thick_by_direct_absorption_percent": 0.0}, "structure": {"cell": {"a": 13.039, "b": 6.48, "c": 9.329, "beta": 126.49}, "sites": [["Rh", "4a", 0, 0.2409, 0], ["P", "4a", 0.1356, 0.1009, 0.8198], ["P", "4a", 0.2444, 0.45, 0.7397], ["P", "4a", 0.3629, 0.0876, 0.6782], ["O", "4a", 0.0228, 0.1119, 0.8239], ["O", "4a", 0.12, 0.0282, 0.1757], ["O", "4a", 0.1543, 0.4129, 0.0863], ["O", "4a", 0.1686, 0.3257, 0.7945], ["O", "4a", 0.2627, 0.0413, 0.0057], ["O", "4a", 0.2849, 0.2889, 0.6534], ["O", "4a", 0.3547, 0.4592, 0.4106], ["O", "4a", 0.391, 0.0232, 0.3381], ["O", "4a", 0.475, 0.1406, 0.6795]], "relaxed_in": "r²SCAN", "starting_structure": "a calculated one from the Alexandria database"}, "ground_state": {"method": "r²SCAN", "program": "dft", "energy_above_hull_meV_per_atom": 18, "magnetic_order": "none"}, "notes_on_the_results": {"notes": ["Every transition is moved up by 1.69 eV, which makes the least direct gap 4.13 eV, as in HSE06. The band gap in HSE06 is 4.11 eV, and without phonons nothing is absorbed between the two.", "The transition across r²SCAN's least direct gap, at the zone-boundary point k = (1, 0, 0), is forbidden or nearly so: its Kane energy 2|p|²/m is under 0.01 eV. The first transition at that point whose mean Kane energy is 1 eV or more lies 2.51 eV higher.", "Some polarisation reaches 1 per μm at 4.16 eV, and at 4.29 eV all of them do, a spread of 0.13 eV. The first polarisation lies at 7° from c and the last perpendicular to the bc plane, 83° apart.", "Up to 11 eV, the mean ε₂, smoothed by 0.1 eV, has peaks of 1.0 at 4.7 eV, 3.2 at 6.6 eV and 1.7 at 9.6 eV.", "The remaining notes are on the crystal's structure and ground state.", "The crystal lies 18 meV per atom above another structure of this formula, one built by analogy with a form of IrP₃O₉, in space group P-1."]}, "run_times": {"this_property": ["HSE06 single point with band energies (26 atoms, 36 k-points, bands at 4 k-points): 36 s on 16 vCPUs (AMD EPYC).", "r²SCAN single point with independent-particle optics (26 atoms, 60 k-points, 168 bands, k·p interpolation between the k-points): 1.9 min on 4 vCPUs (AMD EPYC).", "r²SCAN single point with independent-particle optics (26 atoms, 60 k-points, 1 k-point for the optics, 46 empty bands): 59 s on 4 vCPUs (AMD EPYC).", "Together these used 21 vCPU-minutes."]}}